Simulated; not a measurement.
{"formula": "AgBSe2", "space_group": "I-42d", "property": "point defect", "of": {"defect": "B vacancy"}, "method": {"name": "HSE06 supercell at one k-point, with the atoms held where r²SCAN left them after a search in PBEsol, and corrected for its size", "program": "VASP 6.6.1, with our DFT code for the band gap and the permittivities, and pydefect 0.10.1 for the correction"}, "notes": ["Charges from +3 to −3 were calculated, in a supercell of 48 atoms whose images lie 10.2 Å apart. There, at one mean-value k-point, away from Γ, VASP relaxed 43 defect structures with PBEsol, and then, with r²SCAN, the best at each charge that the defect held. A relaxation stops, often at its first step in the second functional, once it is predicted to gain under 4 meV more in the first or 8 meV in the second, and that gain is counted. One that runs out of steps may have up to 50 meV left. The size correction (after Kumagai and Oba) uses a static permittivity of 9.3 to 10.8 by axis.", "VASP then ran HSE06 on six of the defect's structures and on the perfect cell, with the atoms held. Those are the states that were stable in r²SCAN or might become so, and the hybrid hasn't tested any other charge. The valence-band top is the perfect cell's highest level, moved by r²SCAN's step from its k-point to the true top, and the gap of 2.6 eV is HSE06's by our DFT code.", "Only the nearest neighbours are listed, so longer bonds may be left out.", "The remaining notes are on the crystal's structure and ground state.", "r²SCAN puts Cu's and Ag's filled d levels too high, so such a compound's gap is typically 0.6 to 1.1 eV too narrow, and can close."], "caution": "Some of these results are doubtful; see the notes after them.", "values": {"host_band_gap_eV": 2.62, "stable_charges": null, "transition_levels": [{"charges": "+1/0", "above_valence_band_eV": 0.6, "below_conduction_band_eV": 2.02}, {"charges": "0/-2", "above_valence_band_eV": null, "below_conduction_band_eV": null}, {"charges": "-2/-3", "above_valence_band_eV": null, "below_conduction_band_eV": null}]}, "structure": {"cell": {"a": 5.79, "c": 9.119}, "sites": [["Ag", "4a", 0, 0, 0], ["B", "4b", 0, 0, 0.5], ["Se", "8d", 0.3302, 0.25, 0.125]], "relaxed_in": "r²SCAN", "starting_structure": "a calculated one from the Alexandria database"}, "ground_state": {"method": "r²SCAN", "program": "our DFT code", "energy_above_hull_meV_per_atom": 54, "magnetic_order": "none"}, "notes_on_the_results": {"notes": ["At a charge of −1 it was run only without spin, between two states that have spin. So a lower state there may have been missed, and the level that skips it isn't settled.", "A carrier is widely spread in the hybrid. In so small a cell its exchange with itself and the size correction then make its level too deep, so that isn't settled. In our tests such acceptors came out 0.15 to 0.35 eV deeper than measured.", "As the Fermi level rises through the gap, the defect's charge seems to go from +1 to 0, then −2, then −3. (+1/0) lies 0.60 eV above the valence-band top and 2.02 eV below the conduction-band bottom. (0/−2) isn't settled, and came out 0.67 eV above the valence-band top and 1.95 eV below the conduction-band bottom. It takes more than one electron at once, but there the charge −1 lies 0.03 eV higher, so near that a negative U isn't shown. (−2/−3) isn't settled, and came out 1.13 eV above the valence-band top and 1.49 eV below the conduction-band bottom.", "Counting from the valence-band top, the study from r²SCAN's energies, in the same gap, has (+1/−1) at 0.56 eV; (−1/−2) at 0.84 eV; (−2/−3) at 0.90 eV.", "At a charge of −3, its 4 nearest Se (at first 2.09 Å away) move about 0.05 Å outwards. At a charge of −2, with one unpaired electron and 42% of the atoms' spin on four Se, its 4 nearest Se (at first 2.09 Å away) move about 0.05 Å outwards. At a charge of 0, with one unpaired electron and 44% of the atoms' spin on two Se, one Ag atom nearby moves 1.4 Å towards the site, and then has 5 Se at 2.64 to 3.09 Å and 1 Ag at 2.89 Å, while one other Ag atom moves 1.0 Å towards the site, and two Se have formed a bond of 2.40 Å. At a charge of +1, one Se atom nearby moves 1.4 Å towards the site, and then has 2 Se at 2.41 to 2.46 Å and 1 Ag at 2.68 Å.", "At a charge of −2 a carrier has a wide orbital, which in so small a cell gains up to 0.14 eV too much by exchange with itself, so it may be bound that much less.", "At a charge of +1 at least one starting structure didn't settle, or rearranged the whole cell, and is left out. At a charge of −1 or above, the vacancy's holes can bond the anions around it in many ways. So further starting structures brought those anions together, or moved one towards the empty site. The most promising new structures, if any, were also relaxed in r²SCAN, and count where it finds them clearly lower. A still lower one isn't ruled out.", "HSE06 often makes so wide a gap too narrow, by a few tenths of an eV or, in the widest, by over 2 eV, so levels may lie further from one edge or both than is given, and one just inside the true gap may be missed."], "on_the_method": {"known_error": "This sort of defect wasn't checked systematically, but donors' levels deeper than 0.1 eV were 0.3 eV from measured ones on average, and anion vacancies' 0.5 eV."}}, "run_times": {"this_property": ["Our DFT code, r²SCAN single point (8 atoms, 75 k-points): 8 s on 4 vCPUs (Intel Xeon Platinum 8488C).", "Our DFT code, HSE06 single point with band energies (8 atoms, 75 k-points, bands at 5 k-points): 72 s on 16 vCPUs (Intel Xeon).", "Our DFT code, r²SCAN single point with band energies (8 atoms, 5×5×5 k-mesh, bands at 4 k-points): 7 s on 4 vCPUs (Intel Xeon).", "Our DFT code, r²SCAN DFPT Γ-point phonons, permittivity and Born charges with their ground state (8 atoms, 5×5×5 k-mesh, further k-points of its own for the field's response): 32 s on 16 vCPUs (AMD EPYC).", "pydefect, finite-size charge corrections, 53 runs: 2 to 4 s each on 4 vCPUs, summing to 2.3 min.", "Its runs, timed or not, include those on the perfect crystal, and the semilocal search for the defect's structures."]}}